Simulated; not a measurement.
{"formula": "Ba5Fe3W2O15", "space_group": "C2/m", "property": "refractive index and optical absorption", "method": {"name": "r²SCAN+U by independent particles, moved to HSE06's gap, without excitons, local fields, phonons or spin–orbit coupling", "program": "dft", "known_error": "We have no test on magnets, and in our tests on 54 other crystals with direct gaps over 1.2 eV, it missed the refractive index measured below the gap by 3% on average."}, "notes": ["Those differ slightly, which adds to the error of any difference between the runs, and can by itself fail a check.", "In a magnet one shift for all transitions is crude, and those within an ion's own shell, which colour many such crystals, are missing. If p, d or f levels of W form a band edge, spin–orbit coupling mixes them, which can brighten a weak or forbidden transition, though not one that parity forbids, and can shrink the spread between polarisations.", "HSE06 can hold up moments and open a false gap in a compound that is really a metal, as many with one d electron or a mixed valence are.", "The onsets share the error of HSE06's gap. In our tests on 44 magnetic insulators of 3d metals, HSE06 missed the measured gap, mostly an edge of absorption, by 0.7 eV on average, and was usually too wide.", "The remaining notes are on the crystal's structure and ground state.", "In our tests on oxides, the gap in r²SCAN with a U missed measured ones by 0.5 eV on average, and was about as often too wide as too narrow.", "r²SCAN+U can choose the wrong magnetic order, or give one to a crystal that really has none.", "With a U, an order of the d orbitals can distort a crystal far more than it really does."], "caution": "Some of these results are doubtful; see the notes after them.", "values": {"refractive_index_at_long_wavelengths": 2.3, "electronic_permittivity": 5.29, "refractive_index_at_589_nm": 2.38, "refractive_index_at_589_nm_by_polarisation": {"at 13° from a": 2.37, "at 57° from c": 2.37, "along b": 2.4}, "birefringence_at_long_wavelengths": 0.073, "birefringence_at_589_nm": 0.028, "abbe_number": null, "onset_of_direct_absorption_at_1_per_μm_eV": 1.32, "onset_above_band_gap_eV": 0.4, "onset_of_direct_absorption_at_10_per_μm_eV": 3.48, "direct_absorption_at_589_nm_per_μm": 0.019, "efficiency_of_an_ideal_solar_cell_0.5_μm_thick_by_direct_absorption_percent": 13.0}, "structure": {"cell": {"a": 18.035, "b": 8.144, "c": 12.73, "beta": 134.4}, "sites": [["Ba", "4g", 0, 0.2494, 0], ["Ba", "8j", 0.0963, 0.243, 0.7916], ["Ba", "8j", 0.194, 0.2431, 0.5942], ["Fe", "2c", 0, 0, 0.5], ["Fe", "2d", 0, 0.5, 0.5], ["Fe", "4i", 0.0993, 0, 0.3025], ["Fe", "4i", 0.2964, 0, 0.8964], ["W", "4i", 0.2014, 0, 0.1025], ["W", "4i", 0.4015, 0, 0.703], ["O", "4h", 0, 0.2584, 0.5], ["O", "4i", 0.0499, 0, 0.4009], ["O", "4i", 0.0621, 0, 0.9173], ["O", "4i", 0.1552, 0, 0.1989], ["O", "4i", 0.156, 0, 0.7081], ["O", "4i", 0.2519, 0, 0.0085], ["O", "4i", 0.2628, 0, 0.5169], ["O", "4i", 0.3445, 0, 0.2936], ["O", "4i", 0.3551, 0, 0.8038], ["O", "4i", 0.4507, 0, 0.6089], ["O", "4i", 0.4531, 0, 0.1037], ["O", "8j", 0.0982, 0.266, 0.2933], ["O", "8j", 0.2012, 0.2389, 0.1006]], "relaxed_in": "r²SCAN+U (U = 2.5 eV on Fe and 3 eV on W)", "starting_structure": "a calculated one from the Materials Project"}, "ground_state": {"method": "r²SCAN+U", "program": "dft", "energy_above_hull_meV_per_atom": 7, "magnetic_order": "ferrimagnetic"}, "notes_on_the_results": {"notes": ["Every transition is moved up by 0.32 eV, which makes the least direct gap 0.92 eV, as in HSE06. That is also its band gap. The calculated cell is nearly 5 copies of a smaller one, whose bands it folds together, so the least direct gap here may be an indirect gap of that smaller cell.", "The transition across r²SCAN+U's least direct gap, at Γ in this cell's folded zone, is forbidden or nearly so: its Kane energy 2|p|²/m is under 0.01 eV. The first transition at that point whose mean Kane energy is 1 eV or more lies 2.67 eV higher.", "Direct absorption that is under 1 per μm, but can still matter in a thick piece, begins at the least direct gap of 0.92 eV.", "Some polarisation reaches 1 per μm at 1.29 eV, but from 1.90 to 2.40 eV none does, and only at 2.77 eV do they all. The first polarisation lies at 64° from a and the last at 18° from c, 88° apart. In between, the strongest absorption falls back to 0.02 per μm, at 2.14 eV.", "Up to 8 eV, the mean ε₂, smoothed by 0.1 eV, has peaks of 0.57 at 1.7 eV, 1.1 at 2.8 eV, 4.2 at 4.3 eV and 6.2 at 5.6 eV.", "Light of 589 nm lies above the direct gap, so the index there is the real part of a complex one, which we haven't tested and which can change fast with the wavelength. The mean index rises by 0.2870 from 656 to 486 nm, for an Abbe number of 4.8, which doesn't count, since the crystal absorbs at or near those wavelengths.", "Sunlight (AM1.5G) offers 52.0 mA/cm² above the band gap of 0.92 eV, of which a film 500 nm thick on a mirror, with no reflection at its front, absorbs 23.0. With only the radiative loss of a perfect absorber with that gap, a film's efficiency would be 13.0%.", "A weaker band lies below the main absorption, and the onset at 1 per μm may be either's.", "The remaining notes are on the crystal's structure and ground state.", "The crystal's relaxation began in space group I4/m with 50 atoms in the primitive cell, and didn't keep that symmetry."]}, "run_times": {"this_property": ["HSE06 single point with band energies (50 atoms, 16 k-points, bands at 6 k-points, spin-polarised): 7.2 min on 32 vCPUs (Intel Xeon).", "PBEsol+U single point, 2 runs (50 atoms, 9 k-points, spin-polarised): 30 to 41 s each on 4 vCPUs (Intel Xeon 6975P-C).", "PBEsol+U search for the lowest filling of the orbitals (50 atoms, 9 k-points, spin-polarised, light settings): 15 s on one H100 GPU.", "HSE06 single point with band energies (50 atoms, 16 k-points, bands at 6 k-points, spin-polarised): 16 min on 32 vCPUs (Intel Xeon).", "r²SCAN+U single point with independent-particle optics (50 atoms, 60 k-points, 30-point k-mesh for the optics, 470 bands, k·p interpolation between the k-points, spin-polarised): 2.6 min on 16 vCPUs (AMD EPYC).", "r²SCAN+U single point with independent-particle optics (50 atoms, 60 k-points, 1 k-point for the optics, 163 empty bands, spin-polarised): 4.2 min on 16 vCPUs (AMD EPYC).", "Together these used 14 vCPU-hours and 15 s of an H100."]}}